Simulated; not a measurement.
{"formula": "Ca2InBi5", "space_group": "Cmmm", "property": "electric field gradients and quadrupole couplings", "method": {"name": "r²SCAN+rVV10", "program": "dft", "known_error": "In our tests on 74 crystals, 83 quadrupole couplings of various elements lay typically 10% from the measured ones, and within 25% four times in five, though small ones can be far off."}, "notes": ["The gradients are for atoms at rest. Vzz is the tensor's principal value of largest size. A coupling is the size of eQVzz/h, for the isotope's tabulated quadrupole moment Q (Stone, IAEA, INDC(NDS)-0833, 2021, and for Bi arXiv:2503.19488). A site's number counts its element's sites in the structure's order. The gradients are calculated with harder PAW data than usual, which can change the gradients at elements other than Bi by about a tenth.", "Spin–orbit coupling is left out, which can move the gradients at and beside In and Bi. In our tests it moved some heavy elements' by next to nothing, and Bi's in Bi₂Se₃ by over half."], "caution": "Some of these results are doubtful; see the notes after them.", "structure": {"cell": {"a": 10.222, "b": 9.231, "c": 4.987}, "sites": [["Ca", "4g", 0.2377, 0, 0], ["In", "2c", 0.5, 0, 0.5], ["Bi", "2d", 0, 0, 0.5], ["Bi", "4f", 0.25, 0.25, 0.5], ["Bi", "4i", 0, 0.2657, 0]], "relaxed_in": "r²SCAN+rVV10", "starting_structure": "a calculated one from the Alexandria database"}, "values": {"sites": {"Ca": {"Vzz_1e21_V_per_m2": -0.48, "asymmetry": 0.86, "isotope": "43Ca", "quadrupole_coupling_size_MHz": 0.469, "highest_NQR_line_MHz": 0.092}, "In": {"Vzz_1e21_V_per_m2": -3.62, "asymmetry": 0.21, "isotope": "115In", "quadrupole_coupling_size_MHz": 67.6, "highest_NQR_line_MHz": 11.2}, "Bi1": {"Vzz_1e21_V_per_m2": 42.5, "asymmetry": 0.32, "Vzz_axis": "along b", "isotope": "209Bi", "quadrupole_coupling_size_MHz": 434, "highest_NQR_line_MHz": 71.7}, "Bi2": {"Vzz_1e21_V_per_m2": 67.6, "asymmetry": 0.09, "Vzz_axis": "along a", "isotope": "209Bi", "quadrupole_coupling_size_MHz": 690, "highest_NQR_line_MHz": 115}, "Bi3": {"Vzz_1e21_V_per_m2": 54.2, "asymmetry": 0.09, "Vzz_axis": "along c", "isotope": "209Bi", "quadrupole_coupling_size_MHz": 553, "highest_NQR_line_MHz": 92.1}}}, "ground_state": {"method": "r²SCAN+rVV10", "program": "dft", "energy_above_hull_meV_per_atom": 83, "magnetic_order": "none"}, "notes_on_the_results": {"notes": ["By Löwdin's projections, Bi1's p orbital along the axis of Vzz holds 0.95 electrons, and the two across it 1.15 each on average; Bi2's p orbital along the axis of Vzz holds 0.90 electrons, and the two across it 1.21 each on average; Bi3's p orbital along the axis of Vzz holds 0.93 electrons, and the two across it 1.18 each on average. These counts move charge from anions to cations, so they compare only between sites with like neighbours, and to about 0.03 electron. In our tests such counts followed large changes of a gradient, but not always those of about 10%.", "At Ca and In, a coarser mesh of k-points may change the gradient by up to a quarter, or by 0.04 × 10²¹ V/m² where it is small.", "Where the asymmetry is near 1, Vzz's sign and axis say little."]}, "run_times": {"this_property": ["r²SCAN+rVV10 single point with electric field gradients, 2 runs (8 atoms, 800 eV cutoff): 32 s (784 k-points) and 38 s (1,728 k-points) on 16 vCPUs (AMD EPYC).", "r²SCAN+rVV10 single point (8 atoms, 360 k-points): 38 s on 4 vCPUs (Intel Xeon).", "Together these used 21 vCPU-minutes."]}}